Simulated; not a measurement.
{"formula": "NdScO3", "space_group": "Pnma", "property": "relaxed structure and ground state", "method": {"name": "PBE+D3", "program": "our DFT code", "in_general": "The crystal is relaxed with density functional theory in our DFT code, a plane-wave PAW code, using PBE+D3, with spin. That is PBE, a GGA functional, with the D3(BJ) correction for dispersion forces. DFT starts from a learned potential's guess (PET-MAD or PET-OMat) where that lies near the starting structure, and from the starting structure too where the guess goes far. A few collinear magnetic orders are tried wherever a moment survives, and the relaxation keeps the starting symmetry unless such an order lowers it. All this is at 0 K, for perfectly ordered crystals, without zero-point energy, spin–orbit coupling or a Hubbard U.", "caveats": ["Holding 4f in the core can leave false steps in formation energy against La and Lu, which keep it in the valence. We haven't measured them in PBE+D3. A frozen 4f shell overstates the lanthanides' contraction. In our r²SCAN tests against measured cells, insulators' volumes were typically 2% too large with Pr or Nd and 1 to 2% too small with Dy to Tm, against 0.5% too large with Y, La or Lu.", "Our PAW files hold the 4f electrons of Nd in the core, as those of a trivalent ion, so its 4f moments and levels are left out unless a method treats that shell by name."]}, "notes": ["Nd is calculated as trivalent, with its 4f electrons held in the core, so their moment and levels are left out. Its PAW file is pslibrary's, regenerated by Quantum ESPRESSO 7.5's atomic code with an added f projector that was set by agreement with VASP.", "Holding 4f in the core can leave false steps in formation energy against La and Lu, which keep it in the valence. We haven't measured them in PBE+D3. A frozen 4f shell overstates the lanthanides' contraction. In our r²SCAN tests against measured cells, insulators' volumes were typically 2% too large with Pr or Nd and 1 to 2% too small with Dy to Tm, against 0.5% too large with Y, La or Lu."], "structure": {"cell": {"a": 5.799, "b": 8.017, "c": 5.572}, "sites": [["Nd", "4c", 0.0566, 0.25, 0.4843], ["Sc", "4a", 0, 0, 0], ["O", "4c", 0.4598, 0.25, 0.6094], ["O", "8d", 0.1998, 0.5576, 0.6985]], "relaxed_in": "PBE+D3", "starting_structure": "a measured one from the Crystallography Open Database", "before_relaxation": {"space_group": "Pnma", "cell": {"a": 5.777, "b": 8.007, "c": 5.581}, "sites": [["Nd", "4c", 0.0526, 0.25, 0.4872], ["Sc", "4a", 0, 0, 0], ["O", "4c", 0.4573, 0.25, 0.6056], ["O", "8d", 0.1961, 0.5573, 0.6983]]}}, "values": {"volume_Å3_per_atom": 12.95, "density_g_per_cm3": 6.08, "formation_energy_eV_per_atom": -3.553, "band_gap_eV": 4.39, "least_direct_gap_eV": 4.39, "magnetic_order_without_4f_moments": "none"}, "measured": ["Measured at an unlisted temperature: a = 5.777 Å, b = 8.007 Å and c = 5.581 Å (Liferovich and Mitchell, Journal of Solid State Chemistry 177, 2188, 2004; COD 1532827). The relaxed volume is 0.3% larger. In the measured cell, the relaxed fractional coordinates put every atom within 0.03 Å of its measured place."], "notes_on_the_results": {"notes": ["Relaxed NdScO₃: space group Pnma, 20 atoms in the primitive cell, 12.95 Å³ per atom, 6.08 g/cm³", "Neighbours: Nd has 8 O at 2.33 to 2.86 Å [1 more O at 3.36 Å]. Sc has 6 O (2 at 2.09 and 4 at 2.11 Å) [ScO₆ octahedron]. O1 has 2 Sc at 2.11 Å (144° apart) and 2 Nd at 2.33 and 2.44 Å. O2 has 2 Sc at 2.09 and 2.11 Å (146° apart) and 3 Nd (1 at 2.37, 1 at 2.63 and 1 at 2.86 Å). The shortest Nd–Sc distance is 3.26 Å and Nd–Nd 3.90 Å.", "Formation energy: −3.553 eV per atom, from double hcp Nd (space group P6_3/mmc), hcp Sc (space group P6_3/mmc) and O₂ molecules.", "Magnetism: no moments survive from a start with parallel spins. Nd's 4f moment is left out, since its 4f electrons are held in the core.", "Band gap (PBE+D3): 4.39 eV, direct, at Γ."]}, "run_times": {"this_calculation": ["The learned potential PET-OMat, first guess at the structure, which DFT may not use (20 atoms): 8 s on 4 vCPUs (AMD EPYC).", "Our DFT code, PBE+D3 single point, 2 runs (20 atoms): 8 s (150 k-points) and 10 s (36 k-points, spin-polarised) on 4 vCPUs (AMD EPYC).", "Our DFT code, PBE+D3 relaxation (20 atoms, 36 k-points, 7 steps): 22 s on 4 vCPUs (AMD EPYC).", "Our DFT code, PBE+D3 single point with band energies (20 atoms, 36 k-points, bands at 72 k-points): 6 s on 16 vCPUs (AMD EPYC).", "Our DFT code, PBE+D3 single point with band energies (20 atoms, 36 k-points, bands at 4 k-points): 5 s on 4 vCPUs (AMD EPYC).", "s-dftd3, D3 dispersion energies at several volumes (20 atoms): 2 s on 4 vCPUs (Intel Xeon).", "Together these used 5.3 vCPU-minutes."]}}